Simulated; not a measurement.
{"formula": "BaAgPS4", "space_group": "I-4", "property": "second-order optical susceptibility", "method": {"name": "r²SCAN perturbation theory to third order, for the electrons at low frequency with the ions held, on the structure from r²SCAN+rVV10", "program": "The DFT code, with our own scripts for the figures over directions", "known_error": "In our tests on 17 crystals with gaps over 1.5 eV in r²SCAN, a main entry was typically 15% from the one measured with infrared light and at worst 3 times it, in NaNO₂, and small entries were far rougher."}, "notes": ["The response has local fields but no excitons, and keeps r²SCAN's own gap, which is about 2.6 eV on its k-mesh, though a mesh can miss the band edges.", "d is half of χ⁽²⁾, in Voigt's notation with x, y and z along a, b and c. Symmetry, and Kleinman's at low frequency, gives the entries that aren't listed, and all change sign in the inverted crystal.", "A powder's d is Kurtz and Perry's root mean square over orientations, which ignores phase matching. The largest d is a size, without its sign.", "The remaining notes are on the crystal's structure and ground state.", "r²SCAN+rVV10 puts Cu's and Ag's filled d levels too high, so such a compound's gap is typically 0.6 to 1.1 eV too narrow, and can close."], "caution": "Some of these results are doubtful; see the notes after them.", "structure": {"cell": {"a": 7.211, "c": 7.56}, "sites": [["Ag", "2a", 0, 0, 0], ["Ba", "2b", 0, 0, 0.5], ["P", "2c", 0, 0.5, 0.25], ["S", "8g", 0.1394, 0.295, 0.1162]], "relaxed_in": "r²SCAN+rVV10", "starting_structure": "a calculated one from the Alexandria database"}, "values": {"powder_d_pm_per_V": 16.9, "largest_d_with_pump_and_harmonic_polarised_alike_pm_per_V": 23.2, "light_polarised_for_that_d": "at θ = 55° from z and φ = 20° from x", "d_pm_per_V": {"d31": 15.2, "d14": 13.1}, "refractive_indices_for_light_polarised": {"across c": 2.213, "along c": 2.0}, "miller_ratio_pm_per_V": 0.363}, "ground_state": {"method": "r²SCAN+rVV10", "program": "dft", "energy_above_hull_meV_per_atom": 140, "magnetic_order": "none"}, "notes_on_the_results": {"notes": ["Miller's ratio is the powder's d over the cube of the mean linear susceptibility. The run bounds its own numerical error at 0.01 pm/V in an entry of d.", "A vibration at Γ is imaginary, at 44i cm⁻¹, so in r²SCAN+rVV10 the crystal would distort, unless zero-point motion or heat holds it. The values are for the structure as it stands."]}, "run_times": {"this_property": ["r²SCAN DFPT Raman tensors and χ⁽²⁾ with their ground state (7 atoms, 4×4×4 k-mesh, further k-points of its own for the field's response): 20 s on 16 vCPUs (AMD EPYC)."]}}